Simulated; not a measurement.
{"formula": "BaCe2ZnS5", "space_group": "I4/mcm", "property": "electronic permittivity and Born charges", "method": {"name": "HSE06 perturbation theory, with the ions held, on the structure from r²SCAN, in its magnetic order and averaged over that order's domains", "program": "dft", "known_error": "In our tests of HSE06 on 15 magnetic insulators, beside four in which it gave no value or didn't finish, the electronic permittivity was typically 6% from the measured one, and no crystal's mean error was much over 10%, except in two compounds of Eu, whose values were 20 and 51% too high."}, "notes": ["The indices and the reflectance, at normal incidence, hold well below the gap and above the vibrations, and the polarisability is by Clausius and Mossotti's relation. A single permittivity is a mean over directions, and the single index and the reflectance follow from the mean electronic permittivity. The principal indices are listed lowest first, and the birefringence is their spread.", "Tensors have x along a and y in the plane of a and b, and a Born tensor is that of the atom at its site's listed position, with a row for each direction of the field. An element's sites are numbered in the structure's order.", "The structure's stability wasn't tested in HSE06.", "The remaining notes are on the crystal's structure and ground state.", "r²SCAN leaves the 4f electron of trivalent Ce at the Fermi level, which can make an insulator a metal. A partly filled 4f shell has several states in r²SCAN, and a calculation can end in one that is up to 0.1 eV per atom above the lowest.", "Beside the open 4f shell of trivalent Ce, Eu or Yb, the gap in r²SCAN usually opens at the 4f levels, and was 4 to 8 times too narrow in our tests on five oxides.", "r²SCAN can choose the wrong magnetic order, or give one to a crystal that really has none."], "caution": "Some of these results are doubtful; see the notes after them.", "structure": {"cell": {"a": 7.925, "c": 13.652}, "sites": [["Ba", "4a", 0, 0, 0.25], ["Ce", "8h", 0.1625, 0.6625, 0], ["Zn", "4b", 0, 0.5, 0.25], ["S", "4c", 0, 0, 0], ["S", "16l", 0.15, 0.65, 0.3643]], "relaxed_in": "r²SCAN", "starting_structure": "a measured one from the Crystallography Open Database"}, "values": {"electronic_permittivity": 6.1, "refractive_index": 2.47, "principal_refractive_indices": [2.435, 2.487, 2.487], "birefringence": 0.052, "reflectance_below_the_gap": 0.179, "electronic_polarisability_Å3_per_formula_unit": 32.2, "electronic_permittivity_tensor": [[6.18, 0, 0], [0, 6.18, 0], [0, 0, 5.93]], "born_charges_e": [{"site": "Ba", "mean": 2.91, "tensor": [[2.69, 0, 0], [0, 2.69, 0], [0, 0, 3.35]]}, {"site": "Ce", "mean": 4.08, "tensor": [[4.49, 0.13, 0], [0.13, 4.49, 0], [0, 0, 3.28]]}, {"site": "Zn", "mean": 2.12, "tensor": [[1.65, 0, 0], [0, 1.65, 0], [0, 0, 3.05]]}, {"site": "S1", "mean": -2.81, "tensor": [[-3.32, 0.24, 0], [-0.24, -3.32, 0], [0, 0, -1.79]]}, {"site": "S2", "mean": -2.59, "tensor": [[-2.5, -0.32, -0.31], [-0.32, -2.5, -0.31], [-0.28, -0.28, -2.79]]}]}, "ground_state": {"method": "r²SCAN", "program": "dft", "energy_above_hull_meV_per_atom": 3, "magnetic_order": "ferromagnetic", "kind_of_order_is_decided_in_this_method": false}, "notes_on_the_results": {"notes": ["Where the gap without exact exchange is narrow or closed, as it is here, HSE06's electronic permittivity can be far off.", "The remaining notes are on the crystal's structure and ground state.", "The magnetic order is undecided, since the lowest states are too close to rank with confidence.", "The gap depends on the order: in r²SCAN and on the same k-points, another state, with opposed spins and no net moment, has a gap that is 0.16 eV wider.", "A distortion to a lower symmetry strains the crystal by up to 0.3% and shifts atoms by up to 0.05 Å, which is averaged out in the structure that is given."]}, "run_times": {"this_property": ["HSE06 single point (18 atoms, 3×3×3 k-mesh, spin-polarised): 18 min on 16 vCPUs (AMD EPYC).", "HSE06 DFPT permittivity and Born charges with their ground state (18 atoms, 3×3×3 k-mesh, spin-polarised): 1.8 h on 32 vCPUs (AMD EPYC).", "Together these used 62 vCPU-hours."]}}